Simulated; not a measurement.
{"material": "amorphous Hf₆₅Ta₂₆Si₉ oxide", "family": "amorphous high-κ oxides", "design": {"base": "Hf", "second": "Ta", "second_percent": 26, "third": "Si", "third_percent": 9, "fourth": null, "fourth_percent": 0, "nitrogen": 0}, "nominal_atomic_percent": {"Hf": 20.77, "O": 68.05, "Si": 2.88, "Ta": 8.31}, "method": "One cell of this glass, which learned potentials quenched from the melt and DFT then relaxed. One cell's values scatter about the glass's. Springs kept the hot anions from pairing. So fast a quench leaves more disorder than a real glass has, and the composition may really crystallise or unmix. VASP then calculated the cells in r²SCAN+rVV10 at one k-point, without spin. A cell counts as relaxed if no force is over 0.15 eV/Å. A learned potential proposes how the ions follow a strain or a field, and directions in which it slides are pinned. That can leave one cell's modulus a fifth too high. The moduli are Voigt's averages, an upper bound. Neighbours are counted within 1.32 times the cation's usual distance to its three nearest anions, and their means are over the cations. The mean bond length averages each kind of bond's median. The formation energy is from the elements' crystals and molecules, whose runs had their own cutoff and k-meshes, with no correction. The electrons' responses are plain r²SCAN's. The spectrum is of independent electrons on a finer mesh, with the empty bands raised by HSE06's shift. Tauc's line is fitted where α is 30,000 to 200,000 per cm, and no gap is given where it ends well below the cells' lowest transitions. The index is at 633 nm, from ε∞ in a finite field, with that spectrum's dispersion.", "check_against_measurements": {"summary": "Against measurements on dense films and bulk glasses of oxides and oxynitrides, this method's mean error, and its root-mean-square error in a change, were: density 1% low and 5% (45 cases); Young's modulus 18% low and 21% (29 cases); index 1% high and 3% (34 cases); dielectric constant κ 3% low and 37% (76 cases); Tauc gap 13% low and 23% (31 cases, and 1 with no value). Over amorphous materials of all sorts, they were 1% high and 2% for 50 bond lengths, and 1% high and 13% for 53 coordination numbers. No formation energy or thermal conductivity was compared.", "properties": {"density": {"bar": "met", "least_change_taken_as_resolved": "12%"}, "Young's modulus": {"bar": "missed, with an error in a change of 21% (23% among films), against a bar of 11% and 64% for predicting no change", "least_change_taken_as_resolved": "26%"}, "refractive index": {"bar": "missed, with an error in a change of 4.1% among films, against a bar of 3.5% and 19% for predicting no change", "least_change_taken_as_resolved": "7%"}, "dielectric constant κ": {"bar": "missed, with an error in a change of 37% (45% among films), against a bar of 15% and 90% for predicting no change", "least_change_taken_as_resolved": "57%"}, "Tauc gap": {"bar": "missed, with an error in a change of 23%, against a bar of 9% and 39% for predicting no change", "least_change_taken_as_resolved": "26%"}, "mean bond length": {"bar": "missed, with an error in a change of 2.7% among films, against a bar of 2% and 22% for predicting no change", "least_change_taken_as_resolved": "4%"}, "mean coordination number": {"bar": "missed, with an error in a change of 13% (15% among films), against a bar of 10% and 69% for predicting no change", "least_change_taken_as_resolved": "17%"}}}, "atoms_in_the_cell": {"Hf": 20, "O": 66, "Si": 3, "Ta": 8}, "density_g_per_cm3": 8.27, "youngs_modulus_gpa": 116.763, "mean_coordination": 6.032, "mean_bond_length_angstrom": 2.038, "formation_energy_ev_per_atom": -3.444, "static_dielectric_constant": 17.435, "refractive_index": 2.051, "tauc_gap_ev": 4.803, "bulk_modulus_gpa": 113.739, "shear_modulus_gpa": 43.932, "electronic_dielectric_constant": 4.072, "hse06_gap_between_levels_at_gamma_ev": 4.638, "failures": [], "structure_from_the_learned_potential": {"cubic_cell_side_angstrom": 10.751, "positions_angstrom": {"Hf": [[6.705, 8.257, 7.699], [2.15, 6.517, 8.43], [1.458, 9.113, 10.289], [2.367, 7.838, 2.576], [0.12, 1.053, 8.997], [10.426, 6.431, 1.448], [6.637, 0.052, 10.133], [2.556, 0.279, 2.684], [6.854, 7.387, 4.217], [7.755, 8.426, 1.062], [3.903, 8.597, 5.612], [8.143, 3.468, 0.714], [3.938, 0.204, 8.187], [6.993, 2.778, 8.55], [4.561, 8.451, 0.179], [9.952, 0.785, 1.404], [2.347, 3.344, 8.111], [0.626, 3.648, 0.176], [10.089, 8.102, 7.015], [10.184, 9.075, 3.458]], "O": [[6.693, 7.109, 2.147], [6.735, 3.034, 4.18], [0.594, 2.442, 1.937], [3.751, 4.551, 2.076], [7.207, 1.987, 10.509], [4.163, 7.345, 1.86], [4.632, 10.377, 10.042], [3.124, 3.585, 4.419], [6.982, 3.809, 6.883], [10.401, 10.27, 7.6], [7.821, 5.727, 5.114], [5.608, 5.691, 3.818], [5.592, 3.822, 9.5], [1.313, 7.421, 0.716], [0.994, 4.699, 4.262], [3.74, 5.214, 8.6], [7.31, 1.099, 5.886], [2.718, 10.232, 6.427], [5.916, 9.657, 1.543], [9.682, 8.302, 1.498], [3.132, 6.739, 4.197], [6.6, 4.444, 1.387], [1.301, 4.896, 9.405], [6.99, 0.428, 3.446], [4.988, 9.396, 7.306], [8.606, 2.315, 2.257], [0.694, 10.151, 2.185], [1.051, 1.813, 7.19], [0.221, 9.233, 5.385], [9.281, 3.324, 4.827], [5.002, 6.206, 10.705], [7.637, 9.981, 8.51], [8.259, 8.959, 6.398], [8.276, 8.575, 3.559], [0.612, 7.882, 8.625], [1.321, 4.92, 1.631], [2.994, 2.095, 1.945], [1.562, 1.024, 4.353], [10.714, 10.461, 10.471], [4.432, 0.405, 3.189], [8.172, 4.456, 9.36], [8.583, 7.074, 8.109], [2.883, 7.182, 6.648], [2.081, 10.582, 9.024], [6.394, 6.248, 8.653], [10.287, 6.472, 5.934], [6.459, 8.539, 10.081], [0.522, 7.329, 3.223], [1.784, 4.866, 6.872], [9.738, 0.86, 5.586], [9.339, 5.599, 2.974], [1.595, 2.339, 9.678], [2.894, 9.481, 1.111], [9.759, 4.708, 0.552], [8.891, 1.621, 8.221], [3.722, 2.106, 7.658], [9.905, 2.204, 10.546], [5.945, 1.095, 8.446], [3.155, 7.945, 9.534], [8.254, 10.427, 0.668], [5.834, 7.458, 6.036], [5.504, 9.005, 4.124], [4.575, 4.828, 6.017], [8.405, 6.775, 10.674], [9.48, 0.291, 3.307], [2.743, 9.264, 3.919]], "Si": [[5.732, 10.275, 3.076], [8.009, 6.062, 9.269], [5.155, 5.327, 9.347]], "Ta": [[0.996, 0.303, 5.938], [6.362, 4.444, 5.268], [5.25, 5.616, 1.916], [9.901, 5.074, 4.636], [2.182, 3.552, 2.758], [2.879, 5.256, 5.34], [8.294, 1.638, 4.182], [8.498, 0.207, 6.978]]}}, "structure_relaxed_by_dft": {"cubic_cell_side_angstrom": 10.733, "positions_angstrom": {"Hf": [[6.678, 8.233, 7.692], [2.121, 6.513, 8.446], [1.424, 9.104, 10.316], [2.377, 7.816, 2.589], [0.119, 1.057, 8.963], [10.43, 6.403, 1.436], [6.624, 0.047, 10.118], [2.547, 0.288, 2.642], [6.848, 7.392, 4.217], [7.761, 8.411, 1.068], [3.882, 8.565, 5.589], [8.144, 3.464, 0.688], [3.917, 0.178, 8.174], [6.976, 2.751, 8.512], [4.55, 8.432, 0.175], [9.933, 0.786, 1.384], [2.37, 3.352, 8.113], [0.65, 3.612, 0.194], [10.056, 8.115, 7.029], [10.176, 9.061, 3.426]], "O": [[6.693, 7.095, 2.144], [6.734, 3.053, 4.177], [0.628, 2.362, 1.923], [3.758, 4.572, 2.146], [7.22, 1.976, 10.465], [4.169, 7.341, 1.87], [4.621, 10.345, 10.02], [3.063, 3.532, 4.475], [6.952, 3.859, 6.893], [10.363, 10.256, 7.567], [7.833, 5.744, 5.106], [5.614, 5.712, 3.824], [5.573, 3.788, 9.482], [1.355, 7.379, 0.731], [1.018, 4.76, 4.275], [3.725, 5.203, 8.573], [7.286, 1.134, 5.882], [2.701, 10.208, 6.412], [5.912, 9.632, 1.544], [9.701, 8.284, 1.46], [3.152, 6.776, 4.225], [6.599, 4.444, 1.359], [1.316, 4.884, 9.434], [6.993, 0.43, 3.447], [4.966, 9.354, 7.292], [8.606, 2.321, 2.25], [0.706, 10.101, 2.124], [1.04, 1.806, 7.157], [0.203, 9.223, 5.364], [9.285, 3.346, 4.813], [4.972, 6.179, 10.686], [7.632, 9.943, 8.502], [8.214, 8.937, 6.365], [8.263, 8.568, 3.494], [0.585, 7.88, 8.645], [1.319, 4.88, 1.664], [3.038, 2.102, 1.893], [1.553, 1.036, 4.315], [10.66, 10.447, 10.429], [4.417, 0.414, 3.171], [8.164, 4.432, 9.34], [8.563, 7.062, 8.097], [2.849, 7.151, 6.645], [2.058, 10.544, 9.023], [6.378, 6.228, 8.648], [10.292, 6.49, 5.949], [6.45, 8.515, 10.072], [0.522, 7.307, 3.225], [1.744, 4.862, 6.897], [9.697, 0.87, 5.564], [9.324, 5.592, 2.955], [1.603, 2.324, 9.649], [2.904, 9.47, 1.111], [9.767, 4.689, 0.549], [8.872, 1.625, 8.199], [3.711, 2.08, 7.653], [9.895, 2.206, 10.514], [5.935, 1.065, 8.416], [3.133, 7.938, 9.526], [8.233, 10.412, 0.681], [5.81, 7.411, 6.032], [5.498, 9.002, 4.131], [4.526, 4.811, 5.984], [8.395, 6.749, 10.659], [9.484, 0.28, 3.291], [2.733, 9.276, 3.906]], "Si": [[5.726, 10.271, 3.072], [7.995, 6.041, 9.251], [5.139, 5.297, 9.329]], "Ta": [[0.987, 0.303, 5.902], [6.338, 4.463, 5.262], [5.268, 5.629, 1.912], [9.882, 5.11, 4.636], [2.229, 3.524, 2.777], [2.812, 5.273, 5.352], [8.301, 1.653, 4.162], [8.456, 0.205, 6.961]]}}, "run_times": ["melt and quench on the learned potential PET-MAD-S 1.6 (with VASP's single points, to correct its pressure), 6 runs (97 to 100 atoms): 5,859 to 12,760 s each on 4 vCPUs (AMD EPYC).", "r²SCAN+rVV10 relaxation in VASP, 6 runs (97 to 100 atoms): 338 to 786 s each on 16 vCPUs (AMD EPYC, Intel Xeon).", "r²SCAN response to a field in VASP, 4 runs (97 to 100 atoms): 1,184 to 1,733 s each on 16 vCPUs (AMD EPYC, Intel Xeon).", "r²SCAN+rVV10 force constants in VASP, 4 runs (97 to 100 atoms): 694 to 734 s each on 16 vCPUs (AMD EPYC).", "r²SCAN+rVV10 elastic constants in VASP, 6 runs (97 to 100 atoms): 855 to 2,140 s each on 16 vCPUs (AMD EPYC, Intel Xeon).", "HSE06 levels in VASP, 4 runs (97 to 100 atoms): 276 to 430 s each on 16 vCPUs (AMD EPYC, Intel Xeon).", "r²SCAN optical spectrum in VASP, 4 runs (97 to 100 atoms): 651 to 846 s each on 16 vCPUs (AMD EPYC).", "r²SCAN response to a field in VASP (again, by damped steps, as the Born charges had missed their sum rule) (100 atoms): 3,059 s on 16 vCPUs (AMD EPYC)."]}